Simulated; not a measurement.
{"formula": "Ba2Mg3H10", "space_group": "C2/m", "property": "band gap under pressure", "method": {"name": "r²SCAN, from cells of slightly less and more volume with the shape and atoms relaxed, at 0 K", "program": "dft", "known_error": "In our tests of r²SCAN on nine mostly stiff crystals without moments, the gap's dE/d ln V was on average 1.0 eV from the measured one and its dE/dP 7 meV per GPa, though a soft crystal's error per GPa can be many times that."}, "notes": ["The remaining notes are on the crystal's structure and ground state.", "The gap in r²SCAN is typically 20 to 30% too narrow, by our tests."], "caution": "Some of these results are doubtful; see the notes after them.", "structure": {"cell": {"a": 17.936, "b": 5.835, "c": 7.836, "beta": 111.92}, "sites": [["Ba", "4i", 0.1149, 0, 0.7238], ["Ba", "4i", 0.215, 0, 0.3064], ["Mg", "4g", 0, 0.2457, 0], ["Mg", "4i", 0.3266, 0, 0.988], ["Mg", "4i", 0.4268, 0, 0.5547], ["H", "4e", 0.25, 0.25, 0], ["H", "4h", 0, 0.2811, 0.5], ["H", "4i", 0.0226, 0, 0.1804], ["H", "4i", 0.2671, 0, 0.7265], ["H", "4i", 0.3651, 0, 0.2552], ["H", "4i", 0.4771, 0, 0.8231], ["H", "8j", 0.1097, 0.2405, 0.0177], ["H", "8j", 0.1502, 0.2639, 0.4847]], "relaxed_in": "r²SCAN", "starting_structure": "a calculated one from the Materials Project"}, "values": {"gap_slope_with_pressure_meV_per_GPa": 31.6, "gap_slope_with_log_volume_eV": -1.29, "least_direct_gap_slope_with_log_volume_eV": -0.55, "hydrostatic_bulk_modulus_GPa": 40.8}, "ground_state": {"method": "r²SCAN", "program": "dft", "energy_above_hull_meV_per_atom": 0, "band_gap_eV": 3.61, "magnetic_order": "none"}, "notes_on_the_results": {"notes": ["With 2% less and more volume (steps of 0.02 in ln V), and the shape and atoms relaxed, the pressure changes by +0.85 and −0.79 GPa, which is a bulk modulus of 40.8 GPa. Each 1% of volume changes a by 0.26%, b by 0.25% and c by 0.47%, and the angles too.", "The r²SCAN gap changes by +26 meV when squeezed and by −26 meV when stretched, so dE/d ln V is −1.29 eV and dE/dP is 31.6 meV per GPa.", "The least direct gap changes by +11 meV when squeezed and by −11 meV when stretched, so its dE/d ln V is −0.55 eV and its dE/dP is 13.4 meV per GPa.", "A slope of under 1 eV in the volume is within the method's error, so even its sign is unsure."]}, "run_times": {"this_property": ["r²SCAN relaxation in a fixed cell, 7 runs (30 atoms, 120 k-points): from 13 s (1 step) to 23 s (4 steps) on 16 vCPUs (AMD EPYC), summing to 2.1 min.", "r²SCAN single point with band energies, 3 runs (30 atoms, bands at 34 k-points): from 8 s (24 k-points) to 10 s (36 k-points) on 16 vCPUs (AMD EPYC), summing to 27 s.", "Together these used 41 vCPU-minutes."]}}